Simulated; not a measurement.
{"formula": "MgSn2Bi", "space_group": "P2_1/m", "property": "relaxed structure and formation energy", "method": {"name": "r²SCAN+rVV10", "program": "dft"}, "notes": ["The values with spin–orbit coupling rest on a further run, with no atom moved. All the others leave it out.", "The hull is built from a list of measured and predicted phases of these elements, in the same method. Most of those were relaxed by a learned potential and then loosely by DFT, which in a few left the potential's cell as it was.", "Without spin–orbit coupling, which lowers free atoms of Tl, Pb, Bi and Po, the cohesive energy is too high.", "The states at the Fermi level are averaged over about 0.1 eV.", "A label such as Sn1 counts that element's sites, in the structure's order.", "The formation energy is relative to hcp Mg, grey Sn and rhombohedral Bi.", "Our list of phases has no other structure of this formula, so none was compared."], "structure": {"cell": {"a": 4.511, "b": 4.269, "c": 11.276, "beta": 90.48}, "sites": [["Mg", "2e", 0.1027, 0.25, 0.3735], ["Sn", "2e", 0.1002, 0.25, 0.8666], ["Sn", "2e", 0.3905, 0.25, 0.1132], ["Bi", "2e", 0.386, 0.25, 0.6245]], "relaxed_in": "r²SCAN+rVV10", "before_relaxation": {"source": "a calculated one from the Alexandria database", "space_group": "P2_1/m", "cell": {"a": 4.588, "b": 4.364, "c": 11.166, "beta": 90.43}, "sites": [["Mg", "2e", 0.0809, 0.25, 0.3722], ["Sn", "2e", 0.0788, 0.25, 0.8678], ["Sn", "2e", 0.4148, 0.25, 0.1205], ["Bi", "2e", 0.4006, 0.25, 0.6224]]}}, "values": {"formation_energy_eV_per_atom": -0.02, "energy_above_hull_meV_per_atom": 110, "cohesive_energy_eV_per_atom": 2.84, "band_gap_eV": 0.0, "states_at_fermi_level_per_eV_per_atom": 0.34, "unenhanced_sommerfeld_coefficient_mJ_per_K2_per_mol_of_atoms": 0.8, "density_g_per_cm3": 7.2, "volume_Å3_per_atom": 27.15, "magnetic_order": "none", "formation_energy_with_spin_orbit_eV_per_atom": -0.014, "band_gap_with_spin_orbit_eV": 0.0, "states_at_fermi_level_with_spin_orbit_per_eV_per_atom": 0.34, "dimensions_of_bonding": 3, "is_polar": false, "nearest_neighbours_Å": {"Sn–Bi": 3.03, "Sn–Sn": 3.06, "Mg–Bi": 3.07}, "neighbours": {"Mg": "5 Bi (2 at 3.07, 1 at 3.10 and 2 at 3.14 Å), 3 Sn (1 at 3.22 and 2 at 3.56 Å) and 2 Mg at 3.69 Å", "Sn1": "1 Bi at 3.03 Å, 5 Sn (1 at 3.06, 2 at 3.09 and 2 at 3.14 Å) and 2 Mg at 3.56 Å", "Sn2": "7 Sn at 3.06 to 3.48 Å and 1 Mg at 3.22 Å", "Bi": "1 Sn at 3.03 Å and 5 Mg (2 at 3.07, 1 at 3.10 and 2 at 3.14 Å)"}, "shortest_distances_of_other_pairs_Å": {"Bi–Bi": 3.68}, "lowest_mixture_of_other_formulas": [{"formula": "Sn", "share_of_atoms": 0.5}, {"formula": "Mg3Bi2", "space_group": "P-3m1", "share_of_atoms": 0.417, "formation_energy_eV_per_atom": -0.31, "structure_is_from": "the Materials Project"}, {"formula": "Bi", "share_of_atoms": 0.083}], "energy_above_that_mixture_meV_per_atom": 110}, "notes_on_the_results": {"notes": ["DFT reaches this structure both by itself and after a learned potential has taken the relaxation's first steps. No distortion of lower symmetry was looked for, except any that an order of spins or orbitals brings, so the crystal may be unstable against one.", "No moments survive from a start with parallel spins."], "on_the_method": {"known_error": "On compounds with a large volume per atom in our tests, it missed measured formation enthalpies by 0.06 eV per atom and volumes by 1.7% on average. Its competing phases and elements may have used any of our builds. Put on one zero, their energies agreed within 0.13 meV per atom in nine of ten, but about one magnetic run in fifty ended in another state."}}, "run_times": {"relaxation_and_ground_state": ["The learned potential PET-MAD, first guess at the structure, which DFT may not use (8 atoms): 11 s on 4 vCPUs (Intel Xeon).", "r²SCAN+rVV10 single point, 3 runs (8 atoms): from 13 s to 14 s (both of those: 50 k-points, spin-polarised) on 4 vCPUs (AMD EPYC), summing to 40 s.", "r²SCAN+rVV10 single point, 2 runs (8 atoms): 8 s (144 k-points, spin-polarised, light settings) and 10 s (384 k-points) on 16 vCPUs (AMD EPYC).", "r²SCAN+rVV10 relaxation, 4 runs (8 atoms): from 10 s (60 k-points, 7 steps) to 28 s (384 k-points, 9 steps) on 16 vCPUs (AMD EPYC), summing to 80 s.", "r²SCAN+rVV10 single point with band energies (8 atoms, 200 k-points, bands at 303 k-points): 25 s on 16 vCPUs (Intel Xeon).", "r²SCAN+rVV10 single point with density of states (8 atoms, 96 k-points, 768-point k-mesh for the density of states): 13 s on 16 vCPUs (AMD EPYC).", "r²SCAN+rVV10+SOC single point with density of states (8 atoms, 96 k-points, 768-point k-mesh for the density of states): 31 s on 16 vCPUs (AMD EPYC).", "Together these used 48 vCPU-minutes."]}}